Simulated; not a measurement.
{"property": "adsorption energy", "adsorbate": "HCl", "adsorbate_name": "hydrogen chloride", "adsorbate_formula": "HCl", "surface": "bare Ru(10-10)", "series": ["Adsorption of the hydrides of Si, P, S and Cl on bare Ru(10-10), changing the element", "Adsorption of the hydrogen halides on bare Ru(10-10), changing the halogen"], "definition": "The energy of the slab with one adsorbate, less those of the relaxed clean slab and the free adsorbate, so that a negative one means binding. It has no zero-point, thermal or spin–orbit term.", "method": "Plane-wave PAW DFT, with a dipole correction and Gaussian smearing of 0.2 eV, extrapolated to none. r²SCAN+rVV10 relaxed the slabs at a cutoff of 570 eV with a Γ-centred 3×3 mesh. rev-vdW-DF2, vdW-DF2 and RPBE each relaxed the lowest structure and its references again, with no search of its own (so a looser form may be lower in it) and with the slab scaled to its own lattice, at 510 eV (570 for vdW-DF2). The free adsorbate is in a box, at Γ with 0.01 eV of smearing. The DFT code's cutoffs are the middle of a smooth edge, and its single points have its search for lower electronic states. The slab's runs have no spin, though r²SCAN+rVV10 would lower the clean one's free energy at this smearing by 0.22 eV by making it magnetic, which is probably an artefact.", "slab": "The slab was cut from the bulk crystal, with 8 atomic layers. The lowest 4 are held at the bulk's places. Its cell has 64 Ru, and one adsorbate on one side, which is 1.09 per nm².", "search": "The learned potential PET-MAD with D3 and another learned potential proposed poses from 208 starts and 24 further moves. DFT took a few steps in 21 trials, and went on to relax 13. The search was for the whole molecule, and didn't look for its reactions, whose products may lie much lower. Starts were put in contact, so a barrier may lie between the gas and a structure here.", "known_errors": "Against 21 measured energies of atoms, CH₃, CO and NO on late transition metals, most at a higher coverage than ours, r²SCAN+rVV10 failed our check. It missed them by 0.55 eV on average (23% of their mean), always binding too strongly, and changes between like cases by 0.14 eV (38%). The other methods' errors in the energies were 20% in rev-vdW-DF2, 8% in vdW-DF2 and 8% in RPBE. For CO and NO alone r²SCAN+rVV10's error was 51%, and it put CO on another site on 4 of 5 metals where it is measured on top. None of those adsorbates had Cl. Against the RPA on its own structures, on Cu, Ru, Mo and TiN, r²SCAN+rVV10 bound molecules more strongly by 0.42 eV on average (44%, in 38 cases), and atoms and radicals by 0.45 eV (12%, in 17). rev-vdW-DF2 did so by 21% and 13%. In 70 random cases, two searches that were at least as thorough as this one differed by over 0.05 eV in five (by up to 1.2 eV, or about 50%), and in a sixth only one of them found a minimum with the molecule whole. So a lower structure is missed in a few per cent or more. In 25 cases, 1.3 to 2 times the area moved the energy by 0.02 eV on average (1%), and 0.19 at most. On ten metallic faces two more held layers moved CO's and O's energies by 0.06 eV on average (2%), and by 0.13 at most.", "outcome": "No start stayed whole when DFT relaxed it, even one that began with no bond to the surface, so there is no value for the whole adsorbate. The rest is for the lowest product of those starts or of the same at other sites, which needn't be the lowest that there is.", "energy_of_that_product_eV": {"r²SCAN+rVV10": -2.57, "rev-vdW-DF2": -2.33, "vdW-DF2": -1.86, "RPBE": -1.76}, "agreement": "The 4 functionals agree on the sign. They span 0.81 eV, or 32% of r²SCAN+rVV10's value.", "in_r²SCAN+rVV10": {"geometry": {"about": "A bond here is a distance within 0.4 Å of the sum of two covalent radii, or 0.3 Å with H.", "binding": "It is split into Cl (bonded to the surface's Ru) and H (bonded to the surface's Ru). Within the adsorbate 1 Cl–H bond opened.", "bonds_to_the_surface": {"adsorbate Cl to surface Ru": {"ang": [2.39, 2.39], "bond_index_ICOBI": [0.36, 0.36]}, "adsorbate H to surface Ru": {"ang": [1.86, 1.86, 2.04], "bond_index_ICOBI": [0.26, 0.26, 0.16]}}, "height_of_its_lowest_Cl_over_the_outermost_Ru_ang": 2.02, "largest_move_in_the_slab_but_for_H_ang": {"Ru": 0.06}, "shortest_distance_to_its_periodic_images_ang": 7.53}, "rVV10's_term_within_the_whole_eV": -0.21, "bader_charges_e": {"net_on_the_adsorbate's_atoms": -0.76, "at_its_closest_bonds_before_and_after": {"adsorbate Cl": [-0.29, -0.48], "adsorbate H": [0.29, -0.28], "surface Ru": [-0.06, 0.12]}}, "dipole_of_the_free_adsorbate_debye": 1.12, "work_function_clean_and_covered_eV": [4.83, 5.09], "d_band_centre_of_the_clean_site_from_the_fermi_level_eV": {"Ru": -1.62}, "other_relaxed_structures": [{"binding": "It is split into Cl (bonded to the surface's Ru) and H (bonded to the surface's Ru). Within the adsorbate 1 Cl–H bond opened.", "energy_from_the_same_zero_eV": -2.45}], "structure": {"about": "In Å, from the slab's nearest atom, with z along the outward normal.", "cell_ang": [[10.788, 0.0, 0.0], [-5.394, 8.504, 0.0], [0.0, 0.0, 25.0]], "adsorbate": ["Cl 1.34 4.26 2.03", "H 1.34 0.89 0.92"], "nearest_atoms_of_the_slab": ["Ru 0.00 0.00 0.00", "Ru 2.69 0.00 0.00", "Ru 1.34 2.14 -0.70", "Ru 2.68 4.28 0.04", "Ru 0.01 4.27 0.04", "Ru 1.34 0.02 -2.22", "Ru -1.35 2.17 -0.69", "Ru 4.04 2.17 -0.69", "Ru 1.34 -2.11 -0.69", "Ru 1.34 6.43 -0.71"]}}, "as_the_other_functionals_relaxed_it": {"rev-vdW-DF2": {"lattice_longer_by_percent": 0.5, "bond_from_its_Cl_to_Ru_ang": 2.4}, "vdW-DF2": {"lattice_longer_by_percent": 3.6, "bond_from_its_Cl_to_Ru_ang": 2.49}, "RPBE": {"lattice_longer_by_percent": 1.4, "bond_from_its_Cl_to_Ru_ang": 2.43}}, "orbital_levels_from_the_vacuum_eV": {"about": "An empty level within 1.2 eV of the vacuum is left out.", "r²SCAN+rVV10": {"free_adsorbate": {"highest_filled": -8.34}}}, "runs_below": "They are those on the slab with its adsorbate, and any that ran out of memory. The references' had like inputs, and are left out with their warnings. The first steps were stopped after six on purpose, which the DFT code can call a failure.", "run_times": ["relaxations with a learned potential, and not DFT (66 atoms): 17 s on one shared H100.", "search for poses with the learned potential PET-MAD-S 1.6.0 and D3 (66 atoms): 648 s on 16 vCPUs (AMD EPYC).", "r²SCAN+rVV10 first steps from several poses in the DFT code, 6 runs (66 atoms): 849 to 1,790 s each on 8 vCPUs (AMD EPYC, Intel Xeon).", "r²SCAN+rVV10 relaxation, 13 runs (66 atoms): 231 to 1,192 s each on 8 vCPUs (AMD EPYC, Intel Xeon).", "r²SCAN+rVV10 single point, 2 runs (66 atoms): 388 to 897 s each on 8 vCPUs (AMD EPYC).", "rev-vdW-DF2 relaxation (66 atoms): 292 s on 8 vCPUs (AMD EPYC).", "rev-vdW-DF2 single point (66 atoms): 99 s on 8 vCPUs (AMD EPYC).", "vdW-DF2 relaxation (66 atoms): 465 s on 8 vCPUs (AMD EPYC).", "vdW-DF2 single point (66 atoms): 137 s on 8 vCPUs (AMD EPYC).", "RPBE relaxation (66 atoms): 204 s on 8 vCPUs (AMD EPYC).", "RPBE single point (66 atoms): 78 s on 8 vCPUs (AMD EPYC)."]}